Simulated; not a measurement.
{"formula": "AlPaVO6", "space_group": "P312", "property": "Bader charges", "method": {"name": "r²SCAN, with Bader's analysis of the density", "program": "our DFT code", "known_error": "In our tests on over 100 crystals, our DFT code's and VASP's mean charges of an element differed by 0.01 e in the median, and by about 0.3 e at most, in perchlorates, where our DFT code's match a calculation with all the electrons."}, "notes": ["Sites are numbered by element in the order of the structure's list, and are given only where an element's atoms differ by 0.05 e or more.", "A range is over the atoms of one site, which the magnetic order or its distortion makes unlike.", "A Bader charge is not an oxidation state: in a salt it's usually smaller, and in an alloy it also counts how the atoms share the space.", "Our own script averages the atoms' charges, and gives any maximum of the density on a bond between two like atoms of a non-metal or metalloid to those atoms.", "The values leave out spin–orbit coupling.", "The remaining notes are on the crystal's structure and ground state.", "Few compounds of Pa have been made, so a missing competing phase is likelier than usual.", "r²SCAN can choose the wrong magnetic order, or give one to a crystal that really has none."], "caution": "The crystal's structure or ground state is in some doubt; see the notes after the results.", "values": {"mean_charges_e": {"Al": 2.59, "Pa": 3.08, "V": 2.21, "O": -1.31}, "charges_of_unlike_sites_e": {"O": {"from": -1.34, "to": -1.29}}, "mean_basin_volumes_Å3": {"Al": 3.1, "Pa": 15.6, "V": 6.7, "O": 12.5}}, "structure": {"cell": {"a": 4.945, "c": 4.759}, "sites": [["Al", "1a", 0, 0, 0], ["Pa", "1d", "1/3", "2/3", 0.5], ["V", "1e", "2/3", "1/3", 0], ["O", "6l", 0.3289, 0.0207, 0.2215]], "relaxed_in": "r²SCAN", "starting_structure": "a calculated one from the Alexandria database"}, "ground_state": {"method": "r²SCAN", "program": "our DFT code", "energy_above_hull_meV_per_atom": 26, "magnetic_order": "ferromagnetic", "kind_of_order_is_decided_in_this_method": false}, "notes_on_the_results": {"notes": ["The remaining notes are on the crystal's structure and ground state.", "A distortion to a lower symmetry strains the crystal by up to 0.7% and shifts atoms by up to 0.08 Å, which is averaged out in the structure that is given.", "Without a U, the gap in r²SCAN of a compound with moments on an open d shell can be several times too narrow."]}, "run_times": {"this_property": ["Our DFT code, r²SCAN single point with Bader charges (36 atoms, 128 k-points, spin-polarised): 4.2 min on 16 vCPUs (Intel Xeon)."]}}